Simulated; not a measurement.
{"formula": "La8CoRh3", "space_group": "R-3m", "property": "a calculation that gave no result", "of": {"calculation": "the spins' linear response", "settings": {"transition": "Curie", "functional": "r2SCAN"}}, "method": {"name": "the spins' linear response, for the crystal as relaxed in r²SCAN", "program": "dft"}, "notes": ["The remaining notes are on the crystal's structure and ground state.", "r²SCAN puts the magnetic metals Cr, Fe and Co too low in energy beside many of their compounds, so one that has been made can seem unstable, most of all where that element is among its competing phases."], "caution": "The crystal's structure or ground state is in some doubt; see the notes after the results.", "structure": {"cell": {"a": 8.455, "c": 18.366}, "sites": [["La", "6c", 0, 0, 0.2533], ["La", "18h", 0.1618, 0.8382, 0.0801], ["Co", "3a", 0, 0, 0], ["Rh", "9e", 0.5, 0, 0]], "relaxed_in": "r²SCAN", "starting_structure": "a calculated one from the Alexandria database"}, "ground_state": {"method": "r²SCAN", "program": "dft", "energy_above_hull_meV_per_atom": 47, "magnetic_order": "ferromagnetic", "kind_of_order_is_decided_in_this_method": false}, "notes_on_the_results": {"notes": ["The calculation in r²SCAN gave no ordering temperature. The response couldn't be completed, as happens where a moment dies on the finer mesh or the state is unstable, so there are no values.", "The remaining notes are on the crystal's structure and ground state.", "The magnetic order is undecided, since the lowest states are too close to rank with confidence. DFT often gives a metal weak moments that the real one lacks, so this one's may not be real."]}, "run_times": {"this_calculation": ["r²SCAN single point (12 atoms, 50 k-points, spin-polarised, light settings): 39 s on 4 vCPUs (AMD EPYC).", "r²SCAN single point with exchange couplings, stopped by an error (12 atoms, 7×7×7 k-mesh, spin-polarised): 29 min on 16 vCPUs (AMD EPYC).", "Together these used 7.8 vCPU-hours."]}}